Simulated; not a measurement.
{"formula": "Sc6TiS8", "space_group": "Fm-3m", "property": "electric field gradients and quadrupole couplings", "method": {"name": "r²SCAN", "program": "dft", "known_error": "In our tests on 74 crystals, none a known magnet or with a U, 83 quadrupole couplings lay typically 10% from the measured ones, but small ones can be far off, and in four salts with nearly degenerate d orbitals Fe's Mössbauer splittings were mostly 1.6 to 3 times too large."}, "notes": ["The gradients are those of the magnetic state, whose order, uneven filling of the orbitals or slight distortion can give a site a gradient or an asymmetry that the structure's symmetry forbids.", "The remaining notes are on the crystal's structure and ground state.", "Without a U, r²SCAN can turn an insulating sulfide or selenide with moments into a metal, as r²SCAN did GaV₄S₈ in our tests, though most such metals had no gap in HSE06 either.", "r²SCAN can give a metal moments that are too large, or that the real one lacks, and can choose the wrong order."], "caution": "Some of these results are doubtful; see the notes after them.", "values": {"sites": null}, "structure": {"cell": {"a": 10.346}, "sites": [["Sc", "24d", 0, 0.25, 0.25], ["Ti", "4a", 0, 0, 0], ["S", "8c", 0.25, 0.25, 0.25], ["S", "24e", 0.2478, 0, 0]], "relaxed_in": "r²SCAN", "starting_structure": "a calculated one from the Alexandria database"}, "ground_state": {"method": "r²SCAN", "program": "dft", "energy_above_hull_meV_per_atom": 22, "magnetic_order": "antiferromagnetic"}, "notes_on_the_results": {"notes": ["The gradients are for atoms at rest. Vzz is the tensor's principal value of largest size, in 10²¹ V/m², and η its asymmetry. C_Q is the size of eQVzz/h, for ⁴⁵Sc, which has spin 7/2 and Q = −220 mb (Stone, IAEA, INDC(NDS)-0833, 2021). A site's number counts its element's sites in the structure's order. None is given as a value, since a gradient at Sc didn't settle.", "The gradient at Sc didn't settle, since its Vzz of about −0.45 changes by 0.14 on a coarser mesh of k-points.", "Vzz at other sites: Ti −1.08, S1 +0.04, S2 −1.11 to −0.96. Vzz at Ti and S1 is unsure, since it changes much with the k-points.", "At another element's site that isn't called unsure, a coarser mesh of k-points may change the gradient by up to a quarter, or by 0.04 × 10²¹ V/m² where it is small."]}, "run_times": {"this_property": ["r²SCAN single point with electric field gradients, 2 runs (30 atoms, spin-polarised): 27 s (96 k-points) and 43 s (245 k-points) on 16 vCPUs (AMD EPYC)."]}}